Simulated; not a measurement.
{"title": "On NiCl₂(10-14), one Ni atom takes 2 NH₂ in exchange for the surface's halide", "sort": "ligand exchange", "process": "A model of a step in thermal atomic layer etching. Materials and reagents are varied systematically, so this pair needn't be a known or workable etch.", "surface": "NiCl₂(10-14). The reacting atom is one of the top Ni atoms, chosen for its low coordination. It starts with 5 Cl as neighbours, of which no Cl is terminal.", "notation": "Each energy is that of its equation's right side less the left, so it's negative where energy is released. What isn't in square brackets is a gas.", "series": [{"series": "On chlorides, heavier halides and chlorinated surfaces, a metal atom takes 2 NH₂ in exchange for the surface's halide", "what_changes": "the surface", "here": "NiCl₂(10-14)"}, {"series": "On the (10-14) face of a dichloride of the CdCl₂ type, a metal atom takes 2 NH₂ in exchange for the surface's halide", "what_changes": "the compound", "here": "NiCl₂"}, {"series": "On NiCl₂(10-14), one Ni atom takes 2 of an anionic ligand in exchange for the surface's halide", "what_changes": "the ligand", "here": "NH₂"}, {"series": "On NiCl₂(10-14), one Ni atom takes one NH₂ after another", "what_changes": "their number", "here": 2}, {"series": "On chlorides, heavier halides and chlorinated surfaces, a metal atom takes as many NH₂ as its valence", "what_changes": "the surface", "here": "NiCl₂(10-14)"}], "method": {"slab": "The slab was cut from the crystal, at r²SCAN+rVV10's lattice, as a stoichiometric and nonpolar one whose ending the learned potential PET-MAD chose. Both its sides were relaxed in r²SCAN+rVV10 before its lowest atoms were held. Its ions start in high spin, all parallel. The searches for lower electronic states keep that order, and no Hubbard U is used. For this record DFT relaxed all but the 18 held atoms of the slab's 72 (Ni₂₄Cl₄₈), in a periodic cell of 12.48 by 12.48 Å at 112° (1.44 nm²) that is 27.5 Å high.", "dft": "Plane-wave PAW DFT in our DFT code, with a cutoff of 570 eV (around which the plane waves fade out), the Γ point alone, Gaussian smearing of 0.02 eV and a dipole correction. Each gas is one molecule in a box, at the same cutoff. Structures were converged on r²SCAN+rVV10's own forces, to 0.03 eV/Å unless a doubt says otherwise, by our optimiser, in which a learned potential only chooses the next point. Each energy is then a single point with a search for lower electronic states, magnetic ones included. The values in HSE06-D3(BJ), rev-vdW-DF2, RPBE and ωB97M-V are such single points on r²SCAN+rVV10's structures, and not those methods' own minima or saddles. RPBE has no dispersion term, so can put a state that dispersion binds, as it does a large adsorbed molecule, far too high.", "search": "Each changed surface was searched with the potential PET-MAD-S 1.6, learned from r²SCAN without spin, with D3(BJ) added, in 144 to 480 relaxations from random starts, short hot dynamics, ligands placed anew and hops of anions. That potential was shown Mg in place of Ni, and Zn for the reacting atom. The lowest forms were then annealed and ranked again by a second learned potential, for further starts. Only forms in which every ligand is whole and bonded to the reacting atom, and no other metal atom has moved by over 1.6 Å, were counted. Those counts include a deeper search, from new starts and with more moves of anions, for the surface with 2 NH₂ on its Ni atom and 2 Cl fewer and the surface without its Ni atom and 2 Cl. The vacancy was also searched without the limit on moves, which gained 0.1 eV at most. Molecules' shapes and spins were searched with the learned potential OrbMol-v2. DFT relaxed the lowest one or few of each, and its own lowest is given. A lower form may exist.", "crystal": "The bulk crystal is NiCl₂ in the space group R-3m, relaxed in r²SCAN+rVV10, with a 7×7×7 mesh of k-points. It starts as a ferromagnet, and its largest moment in μB ends at 1.7 in HSE06-D3(BJ), 1.5 in RPBE, 1.4 in rev-vdW-DF2, 1.6 in r²SCAN+rVV10 and 1.7 in ωB97M-V."}, "known_errors": ["This sort missed our check against the temperatures at which chlorosilanes and TiCl₄ begin to etch fluoride powders, which tests only an order. Over 17 cases, the energy of an atom's whole removal from one flat face in r²SCAN+rVV10 put 28 of 38 like pairs (74%) in the measured order, where the mark was 75% and chance gives 50%. Those cases rest on seven slabs, and no other ligand or sort of surface was tested.", "A search with twice the effort and another seed led DFT to a form of one of the changed surfaces over 0.1 eV lower in 11 of 46 repeated cases (by up to 1.33 eV). Those repeats were made without any deeper search. On halides, slabs with 1.5 to 2.1 times the atoms changed 12 cases' energies by 0.076 eV on average (2.1% of their mean size), and by at most 0.22. VASP, on the same structures and where it found the same total moments, changed 26 cases' energies by 0.035 eV on average (1.3% of their mean size), and by at most 0.18. A finer k-mesh changed 24 cases' energies by 0.007 eV on average (0.2% of their mean size), and by at most 0.08.", "With two or more ligands on the atom, one search alone can miss a far lower form. ", "Molecules and crystals passed our check of the changes between like cases, against measured or tabulated enthalpies, which include the vibrations that these energies lack. r²SCAN+rVV10's mean errors, with their shares of the enthalpies' mean size, were 0.17 eV (5%) for 19 sublimations of halides, 0.10 eV (9%) for 13 gaseous dimers and adducts, 0.31 eV (33%) for 9 gas reactions that each exchange two to four F for Cl (half of it from InF₃ alone) and 0.33 eV (35%) for 4 reactions that form gaseous acetylacetonates. In the first two groups its values mostly lie above the enthalpies. On r²SCAN+rVV10's structures the four shares were 4, 8, 50 and 52% in HSE06-D3(BJ); 11, 10, 39 and 46% in rev-vdW-DF2; 43, 42, 41 and 53% in RPBE; 4, 5, 35 and 24% in ωB97M-V.", "Energies are electronic ones, extrapolated to no smearing, with no zero-point, thermal or entropy terms and no spin–orbit coupling. They hold for this slab and coverage, and the slab's size wasn't varied for this case.", "These are differences between minima. No barrier was calculated, nor any decomposition of the ligands, and each gas is the one written molecule, though some would condense or form larger ones."], "values": [{"quantity": "energy to take up the last ligand from its acid", "definition": "[the surface with 1 NH₂ on its Ni atom and 1 Cl fewer] + NH₃ → [the surface with 2 NH₂ on its Ni atom and 2 Cl fewer] + HCl", "eV": {"r²SCAN+rVV10": 0.87, "HSE06-D3(BJ)": 0.88, "rev-vdW-DF2": 0.78, "RPBE": 0.79}, "agreement": "The 3 methods with dispersion agree on the sign, and span 0.10 eV, or 11% of r²SCAN+rVV10's value. RPBE, without dispersion, has the same sign as r²SCAN+rVV10."}, {"quantity": "energy for the atom to leave with its ligands", "definition": "[the surface with 2 NH₂ on its Ni atom and 2 Cl fewer] → [the surface without its Ni atom and 2 Cl] + Ni(NH₂)₂", "eV": {"r²SCAN+rVV10": 3.93, "HSE06-D3(BJ)": 3.82, "rev-vdW-DF2": 3.0, "RPBE": 1.81}, "agreement": "The 3 methods with dispersion agree on the sign, and span 0.93 eV, or 24% of r²SCAN+rVV10's value. RPBE, without dispersion, has the same sign as r²SCAN+rVV10."}, {"quantity": "energy for the atom to leave as its plain halide", "definition": "[the starting surface] → [the surface without its Ni atom and 2 Cl] + NiCl₂", "eV": {"r²SCAN+rVV10": 3.42, "HSE06-D3(BJ)": 3.31, "rev-vdW-DF2": 2.75, "RPBE": 1.39, "ωB97M-V": 3.47}, "agreement": "The 4 methods with dispersion agree on the sign, and span 0.72 eV, or 21% of r²SCAN+rVV10's value. RPBE, without dispersion, has the same sign as r²SCAN+rVV10."}, {"quantity": "energy of the whole removal from this site", "definition": "[the starting surface] + 2 NH₃ → [the surface without its Ni atom and 2 Cl] + Ni(NH₂)₂ + 2 HCl", "eV": {"r²SCAN+rVV10": 5.53, "HSE06-D3(BJ)": 5.43, "rev-vdW-DF2": 4.46, "RPBE": 3.25, "ωB97M-V": 5.59}, "agreement": "The 4 methods with dispersion agree on the sign, and span 1.13 eV, or 20% of r²SCAN+rVV10's value. RPBE, without dispersion, has the same sign as r²SCAN+rVV10."}, {"quantity": "energy of the whole removal from the bulk crystal", "definition": "[one Ni atom's share of the bulk crystal] + 2 NH₃ → Ni(NH₂)₂ + 2 HCl", "eV": {"r²SCAN+rVV10": 4.72, "HSE06-D3(BJ)": 4.69, "rev-vdW-DF2": 3.74, "RPBE": 2.75, "ωB97M-V": 4.75}, "agreement": "The 4 methods with dispersion agree on the sign, and span 1.01 eV, or 21% of r²SCAN+rVV10's value. RPBE, without dispersion, has the same sign as r²SCAN+rVV10."}], "notes": ["For Ni(NH₂)₂, a form whose total moment is 2 μB smaller lies only 0.22 eV higher in r²SCAN+rVV10. The other methods didn't calculate it.", "In RPBE and rev-vdW-DF2 a slab has next to no gap where r²SCAN+rVV10 gives it one, so those values are less sure.", "HSE06-D3(BJ)'s values are less sure, since the program warned of the surface with 2 NH₂ on its Ni atom and 2 Cl fewer (dispersion reference change).", "D3's coefficients for Ni switch near these structures, by a step of about 0.05 eV for each such atom, so HSE06-D3(BJ)'s values, and any that build on them, are less sure.", "In rev-vdW-DF2 the atoms' moments differ much from r²SCAN+rVV10's in Ni(NH₂)₂.", "In RPBE the atoms' moments differ much from r²SCAN+rVV10's in Ni(NH₂)₂."], "states": {"about": "All of these are r²SCAN+rVV10's, unless a key names another method. An atom's number is its place in the cell, and a bonded neighbour is any atom within about 1.3 times the sum of the covalent radii. Atoms' moments are Hirshfeld's. A slab's gap and edges are those of the whole thin slab at its k-points, surface states and underside included, so they aren't the material's own. Where a molecule has no bound empty level, its LUMO is a state of its box. The dipole is the whole cell's, and is positive where its positive end is on top. Numbers differ from state to state. Positions are those of the reacting atom, its ligands and their bonded neighbours, or of the atoms around a vacancy, with the vacuum along +z.", "each": [{"state": "the starting surface", "formula": "Ni₂₄Cl₄₈", "bonded_neighbours_Å": {"Ni23": "Cl61 2.30, Cl66 2.30, Cl48 2.32, Cl58 2.41, Cl57 2.41"}, "bonds_that_tie_it_to_the_surface_Å": {"Ni23": [2.3, 2.3, 2.32, 2.41, 2.41]}, "bader_charges_e": {"Ni23": 1.11}, "moments_muB": {"cell": 48.0, "Ni23": 1.62, "sizes on the other Ni": "1.59 to 1.62"}, "gap_eV": {"r²SCAN+rVV10": 1.77, "HSE06-D3(BJ)": 3.66}, "band_edges_from_the_vacuum_eV": {"r²SCAN+rVV10": {"highest_filled": -6.74, "lowest_empty": -4.97}, "HSE06-D3(BJ)": {"highest_filled": -7.54, "lowest_empty": -3.88}}, "dipole_e_Å": 0.0, "positions_Å": "Ni23 9.66 1.98 13.49; Cl48 9.74 2.10 11.17; Cl57 9.17 4.34 13.56; Cl58 12.03 2.41 13.56; Cl61 10.26 -0.20 13.86; Cl66 7.41 1.73 13.87"}, {"state": "the surface with 1 NH₂ on its Ni atom and 1 Cl fewer", "formula": "Ni₂₄NH₂Cl₄₇", "other_starts_relaxed_by_dft_lie_higher_by_eV": [0.0, 0.0, 0.42], "bonded_neighbours_Å": {"Ni23": "N72 1.99, Cl48 2.33, Cl65 2.33, Cl58 2.42, Cl57 2.48"}, "bonds_that_tie_it_to_the_surface_Å": {"Ni23": [2.33, 2.33, 2.42, 2.48]}, "ligands'_bonds_to_metal_atoms_Å": ["NH₂: N72–Ni23 1.99, N72–Ni24 1.99"], "rise_from_its_starting_place_Å": -0.02, "bader_charges_e": {"Ni23": 1.12, "N72": -1.17, "sum over the ligands": -0.44}, "moments_muB": {"cell": 48.0, "Ni23": 1.64, "N72": 0.16, "sizes on the other Ni": "1.59 to 1.64"}, "gap_eV": {"r²SCAN+rVV10": 1.32, "HSE06-D3(BJ)": 3.23}, "dipole_e_Å": 0.14}, {"state": "the surface with 2 NH₂ on its Ni atom and 2 Cl fewer", "formula": "Ni₂₄N₂H₄Cl₄₆", "other_starts_relaxed_by_dft_lie_higher_by_eV": [0.32, 0.32, 0.62], "bonded_neighbours_Å": {"Ni23": "N71 2.01, N74 2.02, Cl47 2.34, Cl57 2.51, Cl56 2.51"}, "bonds_that_tie_it_to_the_surface_Å": {"Ni23": [2.34, 2.51, 2.51]}, "ligands'_bonds_to_metal_atoms_Å": ["NH₂: N71–Ni22 2.00, N71–Ni23 2.01", "NH₂: N74–Ni23 2.02, N74–Ni24 2.00"], "rise_from_its_starting_place_Å": -0.03, "bader_charges_e": {"Ni23": 1.12, "N71": -1.18, "N74": -1.18, "sum over the ligands": -0.91}, "moments_muB": {"cell": 48.0, "Ni23": 1.65, "N71": 0.16, "N74": 0.16, "sizes on the other Ni": "1.59 to 1.64"}, "gap_eV": {"r²SCAN+rVV10": 0.98, "HSE06-D3(BJ)": 2.89}, "band_edges_from_the_vacuum_eV": {"r²SCAN+rVV10": {"highest_filled": -5.65, "lowest_empty": -4.67}, "HSE06-D3(BJ)": {"highest_filled": -6.49, "lowest_empty": -3.6}}, "dipole_e_Å": 0.28, "positions_Å": "Ni22 6.92 3.78 13.46; Ni23 9.62 1.92 13.45; Ni24 12.36 0.12 13.46; Cl47 9.75 2.11 11.13; Cl56 9.22 4.40 13.55; Cl57 12.06 2.48 13.55; N71 7.62 1.92 13.65; H72 7.19 1.32 12.95; H73 7.31 1.51 14.54; N74 10.36 0.06 13.65; H75 10.10 -0.38 14.53; H76 9.97 -0.56 12.95"}, {"state": "NH₃", "formula": "NH₃", "bonded_neighbours_Å": {"H1": "N2 1.01"}, "bader_charges_e": {"H1": 0.35, "N2": -1.05}}, {"state": "HCl", "formula": "HCl", "bonded_neighbours_Å": {"H1": "Cl2 1.28"}, "bader_charges_e": {"H1": 0.29, "Cl2": -0.29}}, {"state": "the surface without its Ni atom and 2 Cl", "formula": "Ni₂₃Cl₄₆", "other_starts_relaxed_by_dft_lie_higher_by_eV": [0.0, 1.11], "bonded_neighbours_Å": {"Cl47": "Ni19 2.32, Ni16 2.32", "Cl57": "Ni23 2.20, Ni19 2.41", "Cl56": "Ni22 2.20, Ni16 2.41", "Ni23": "Cl57 2.20, Cl59 2.24, Cl60 2.29, Cl58 2.30", "Ni22": "Cl56 2.20, Cl63 2.24, Cl54 2.29, Cl45 2.29", "Cl59": "Ni23 2.24, Ni17 2.34", "Ni21": "Cl52 2.36, Cl53 2.37, Cl55 2.38, Cl58 2.40, Cl33 2.40, Cl60 2.44", "Ni17": "Cl61 2.29, Cl33 2.32, Cl59 2.34, Cl48 2.39, Cl60 2.41"}, "moments_muB": {"cell": 46.0, "sizes on the other Ni": "1.59 to 1.64"}, "gap_eV": {"r²SCAN+rVV10": 1.41, "HSE06-D3(BJ)": 3.27}, "dipole_e_Å": 0.2, "positions_Å": "Ni17 15.47 -1.84 13.50; Ni21 15.00 0.59 11.11; Ni22 6.77 4.25 13.47; Ni23 12.85 0.17 13.47; Cl47 9.73 2.09 11.12; Cl56 8.97 4.28 13.61; Cl57 12.05 2.21 13.61; Cl59 13.18 -2.00 13.97"}, {"state": "Ni(NH₂)₂", "formula": "NiN₂H₄", "other_starts_relaxed_by_dft_lie_higher_by_eV": [0.1, 0.22], "bonded_neighbours_Å": {"Ni1": "N2 1.77, N5 1.77"}, "bader_charges_e": {"Ni1": 0.95, "N2": -1.2, "N5": -1.2}, "moments_muB": {"molecule": 2.0, "Ni1": 1.55, "N2": 0.2, "N5": 0.2}, "homo_lumo_gap_eV": {"r²SCAN+rVV10": 0.98, "HSE06-D3(BJ)": 2.92}, "positions_Å": "Ni1 7.84 8.15 8.09; N2 6.65 9.46 7.91; H3 6.57 10.07 7.11; H4 5.95 9.71 8.59; N5 9.03 6.84 8.27; H6 9.11 6.23 9.06; H7 9.73 6.59 7.59"}, {"state": "NiCl₂", "formula": "NiCl₂", "bonded_neighbours_Å": {"Ni1": "Cl3 2.04, Cl2 2.04"}, "bader_charges_e": {"Ni1": 0.99, "Cl3": -0.49}, "moments_muB": {"molecule": 2.0, "Ni1": 1.55, "Cl2": 0.22, "Cl3": 0.22}}]}, "run_times": ["r²SCAN+rVV10 relaxation in our DFT code, with the learned potential PET-MAD choosing the steps, 15 runs (69 to 76 atoms): 149 to 916 s each on 16 vCPUs (AMD EPYC, Intel Xeon).", "r²SCAN+rVV10 single point in our DFT code, with a search for lower electronic states, 15 runs (69 to 76 atoms): 85 to 353 s each on 16 vCPUs (AMD EPYC, AMD EPYC 9755, Intel Xeon, Intel Xeon 6975P-C).", "search for low forms with the learned potential PET-MAD and D3(BJ), 5 runs (69 to 76 atoms): 687 to 1,782 s each on 16 vCPUs (AMD EPYC, Intel Xeon).", "search for low forms with the learned potential PET-MAD and D3(BJ), 3 runs (69 to 72 atoms): 618 to 865 s each on 32 vCPUs (AMD EPYC, Intel Xeon).", "rev-vdW-DF2 single point in our DFT code, with a search for lower electronic states, 5 runs (69 to 76 atoms): 80 to 137 s each on 16 vCPUs (AMD EPYC, AMD EPYC 9755).", "RPBE single point in our DFT code, with a search for lower electronic states, 5 runs (69 to 76 atoms): 42 to 116 s each on 16 vCPUs (AMD EPYC, AMD EPYC 9755, Intel Xeon 6975P-C).", "HSE06-D3(BJ) single point in our DFT code, with a search for lower electronic states, 3 runs (69 to 72 atoms): 21 to 25 s each on one H200.", "ωB97M-V single point in our DFT code, with a search for lower electronic states, 3 runs (69 to 72 atoms): 49 to 63 s each on one H200.", "anneals by molecular dynamics, and relaxations with a learned potential, and not DFT, 4 runs (69 to 76 atoms): 81 to 121 s each on one shared H100.", "HSE06-D3(BJ) single point in our DFT code, with a search for lower electronic states, 2 runs (74 to 76 atoms): 20 to 26 s each on one H100.", "ωB97M-V single point in our DFT code, with a search for lower electronic states (74 atoms): 51 s on one H100.", "search for a molecule's low forms with the learned potential OrbMol-v2, 4 runs (2 to 7 atoms): 9 to 29 s each on 8 vCPUs (AMD EPYC).", "r²SCAN+rVV10 relaxation of a molecule in our DFT code, with the learned potential OrbMol-v2 choosing the steps, 9 runs (2 to 7 atoms): 13 to 1,281 s each on 16 vCPUs (AMD EPYC, Intel Xeon).", "r²SCAN+rVV10 single point of a molecule in our DFT code, with a search for lower electronic states, 6 runs (2 to 7 atoms): 37 to 386 s each on 8 vCPUs (AMD EPYC, AMD EPYC 9755, Intel Xeon).", "rev-vdW-DF2 single point of a molecule in our DFT code, with a search for lower electronic states, 4 runs (2 to 7 atoms): 21 to 64 s each on 8 vCPUs (AMD EPYC, Intel Xeon).", "RPBE single point of a molecule in our DFT code, with a search for lower electronic states, 4 runs (2 to 7 atoms): 9 to 48 s each on 8 vCPUs (AMD EPYC, AMD EPYC 9755, Intel Xeon).", "HSE06-D3(BJ) single point of a molecule in our DFT code, with a search for lower electronic states, 2 runs (2 to 4 atoms): 17 to 54 s each on 8 vCPUs (AMD EPYC, Intel Xeon).", "ωB97M-V single point of a molecule in our DFT code, with a search for lower electronic states, 2 runs (2 to 4 atoms): 60 to 191 s each on 8 vCPUs (AMD EPYC, Intel Xeon).", "HSE06-D3(BJ) single point of a molecule in our DFT code, with a search for lower electronic states (7 atoms): 14 s on one H100.", "ωB97M-V single point of a molecule in our DFT code, with a search for lower electronic states (7 atoms): 30 s on one H100.", "HSE06-D3(BJ) single point of a molecule in our DFT code, with a search for lower electronic states (3 atoms): 13 s on one H200.", "ωB97M-V single point of a molecule in our DFT code, with a search for lower electronic states (3 atoms): 22 s on one H200.", "r²SCAN+rVV10 single point of the bulk crystal in our DFT code, with a search for lower electronic states (3 atoms): 4 s on 16 vCPUs (AMD EPYC).", "rev-vdW-DF2 single point of the bulk crystal in our DFT code, with a search for lower electronic states (3 atoms): 5 s on 16 vCPUs (AMD EPYC).", "RPBE single point of the bulk crystal in our DFT code, with a search for lower electronic states (3 atoms): 4 s on 16 vCPUs (AMD EPYC).", "HSE06-D3(BJ) single point of the bulk crystal in our DFT code, with a search for lower electronic states (3 atoms): 46 s on 16 vCPUs (AMD EPYC).", "ωB97M-V single point of the bulk crystal in our DFT code, with a search for lower electronic states (3 atoms): 14 s on one H200."]}